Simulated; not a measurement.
{"formula": "ScZrZn6", "space_group": "Amm2", "property": "relaxed structure and formation energy", "method": {"name": "r²SCAN", "program": "dft", "known_error": "On alloys and other crystals with few anions or none in our tests, it missed measured formation enthalpies by 0.05 eV per atom and volumes by 1.5% on average. Its competing phases and elements may have used one too. Put on one zero, their energies agreed within 0.13 meV per atom in nine of ten, but about one magnetic run in fifty ended in another state."}, "notes": ["The hull is built from a list of measured and predicted phases of these elements, in the same method. Most of those were relaxed by a learned potential and then loosely by DFT, which in a few left the potential's cell as it was.", "In our tests the cohesive energies of 22 transition metals missed by 0.4 eV per atom on average, and a compound carries its elements' errors in proportion.", "The states at the Fermi level are averaged over about 0.1 eV.", "A label such as Zn1 counts that element's sites, in the structure's order.", "The formation energy is relative to hcp Sc (ferromagnetic in r²SCAN, unlike the real metal; the moments lower that metal by about 40 meV per Sc atom), ω-Zr (lower in r²SCAN than its usual form) and hcp Zn."], "caution": "Some of these results are doubtful; see the notes after them.", "values": {"formation_energy_eV_per_atom": -0.325, "energy_above_hull_meV_per_atom": 15, "cohesive_energy_eV_per_atom": 2.64, "band_gap_eV": 0.0, "states_at_fermi_level_per_eV_per_atom": 0.35, "unenhanced_sommerfeld_coefficient_mJ_per_K2_per_mol_of_atoms": 0.82, "density_g_per_cm3": 6.84, "volume_Å3_per_atom": 16.03, "magnetic_order": "none", "dimensions_of_bonding": 3, "is_polar": false, "nearest_neighbours_Å": {"Zn–Zn": 2.69, "Sc–Zn": 2.8, "Zr–Zn": 2.81}, "neighbours": {"Sc": "12 Zn (6 at 2.80, 4 at 2.92 and 2 at 2.93 Å) [anticuboctahedron]", "Zr": "12 Zn (6 at 2.81, 4 at 2.92 and 2 at 2.93 Å) [anticuboctahedron]", "Zn1": "8 Zn (4 at 2.69, 2 at 2.74 and 2 at 3.11 Å), 2 Zr at 2.81 Å and 2 Sc at 2.92 Å [anticuboctahedron]", "Zn2": "8 Zn (4 at 2.69, 2 at 2.77 and 2 at 3.08 Å), 2 Sc at 2.80 Å and 2 Zr at 2.92 Å [anticuboctahedron]", "Zn3": "8 Zn at 2.69 to 3.11 Å, 2 Zr at 2.81 Å and 2 Sc at 2.92 and 2.93 Å [anticuboctahedron]", "Zn4": "8 Zn at 2.69 to 3.08 Å, 2 Sc at 2.80 Å and 2 Zr at 2.92 and 2.93 Å [anticuboctahedron]"}, "shortest_distances_of_other_pairs_Å": {"Sc–Zr": 4.0}, "lowest_mixture_of_other_formulas": [{"formula": "ScZn3", "space_group": "Pnma", "share_of_atoms": 0.5, "formation_energy_eV_per_atom": -0.359, "structure_is_by_analogy": true}, {"formula": "ZrZn3", "space_group": "P6_3/mmc", "share_of_atoms": 0.5, "formation_energy_eV_per_atom": -0.322, "structure_is_from": "the Materials Project"}], "energy_above_that_mixture_meV_per_atom": 15}, "structure": {"cell": {"a": 4.337, "b": 5.834, "c": 10.134}, "sites": [["Sc", "2a", 0, 0, 0], ["Zr", "2b", 0.5, 0, 0.3356], ["Zn", "2a", 0, 0, 0.5122], ["Zn", "2b", 0.5, 0, 0.8255], ["Zn", "4d", 0, 0.2363, 0.7456], ["Zn", "4e", 0.5, 0.2389, 0.5891]], "relaxed_in": "r²SCAN", "before_relaxation": {"source": "a calculated one from the Open Quantum Materials Database", "space_group": "Amm2", "cell": {"a": 4.325, "b": 6.211, "c": 9.756}, "sites": [["Sc", "2a", 0, 0, 0], ["Zr", "2b", 0.5, 0, 0.2821], ["Zn", "2a", 0, 0, 0.4681], ["Zn", "2b", 0.5, 0, 0.8119], ["Zn", "4d", 0, 0.2123, 0.7317], ["Zn", "4e", 0.5, 0.2159, 0.5495]]}}, "notes_on_the_results": {"notes": ["DFT reaches this structure both by itself and after a learned potential has taken the relaxation's first steps. No distortion of lower symmetry was looked for, except any that an order of spins or orbitals brings, so the crystal may be unstable against one.", "The crystal's relaxation moved far from the starting structure.", "The crystal's structure is within 0.1 Å of space group P-6m2.", "No lower state came from starting with parallel or opposed spins."]}, "run_times": {"relaxation_and_ground_state": ["The learned potential PET-MAD, first guess at the structure, which DFT may not use (8 atoms): 13 s on 4 vCPUs (AMD EPYC).", "r²SCAN single point, 7 runs (8 atoms): from 12 s (252 k-points, light settings) to 22 s (252 k-points, spin-polarised, light settings) on 4 vCPUs (AMD EPYC), summing to 1.9 min.", "r²SCAN single point, 3 runs (16 atoms, spin-polarised, light settings): from 19 s (126 k-points) to 21 s (128 k-points) on 16 vCPUs (AMD EPYC), summing to 60 s.", "r²SCAN relaxation, 3 runs (8 atoms): from 11 s (300 k-points, 3 steps) to 25 s (720 k-points, 6 steps) on 16 vCPUs (AMD EPYC), summing to 53 s.", "r²SCAN relaxation (8 atoms, 120 k-points, 7 steps): 28 s on 4 vCPUs (AMD EPYC).", "r²SCAN single point with band energies (8 atoms, 360 k-points, bands at 322 k-points): 15 s on 16 vCPUs (AMD EPYC).", "Together these used 44 vCPU-minutes."]}}